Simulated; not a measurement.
{"formula": "YZnAsO", "space_group": "R-3m", "property": "effective masses", "method": {"name": "r²SCAN without spin–orbit coupling or phonons, as the bare bands' conductivity masses, averaged over each edge's carriers at 300 K", "program": "The DFT code and BoltzTraP2 26.3.1", "known_error": "In our tests against HSE06 with spin–orbit coupling, r²SCAN's mean masses were 8% off for the electrons of 12 semiconductors and 13% off for the holes of nine, which were mostly too light."}, "notes": ["A carrier's mass is the harmonic mean over directions.", "The distance to the next band is the least at one k-point, among the states within 0.1 eV of the edge.", "Coordinates of k are in the reciprocal axes of the conventional cell.", "The remaining notes are on the crystal's structure and ground state.", "The gap in r²SCAN is typically 20 to 30% too narrow, by our tests."], "caution": "The crystal's structure or ground state is in some doubt; see the notes after the results.", "values": {"electron_mass_mₑ": 0.76, "electron_masses_by_direction_mₑ": {"in the ab plane": 0.72, "along c": 0.85}, "electron_density_of_states_mass_mₑ": 1.5, "effective_density_of_conduction_states_at_300_K_per_cm3": 4.8e+19, "conduction_bottom_at": "Γ", "distance_to_the_next_conduction_band_eV": 0.63, "hole_mass_mₑ": 0.44, "hole_masses_by_direction_mₑ": {"in the ab plane": 0.3, "along c": 3.2}, "hole_density_of_states_mass_mₑ": 1.1, "effective_density_of_valence_states_at_300_K_per_cm3": 3e+19, "valence_top_at": "zone-boundary point k = (0, 0, 1.5)", "distance_to_the_next_valence_band_eV": 0.0}, "structure": {"cell": {"a": 3.949, "c": 30.893}, "sites": [["Y", "6c", 0, 0, 0.1219], ["Zn", "6c", 0, 0, 0.3047], ["As", "6c", 0, 0, 0.3894], ["O", "6c", 0, 0, 0.1939]], "relaxed_in": "r²SCAN", "starting_structure": "a calculated one from the Alexandria database"}, "ground_state": {"method": "r²SCAN", "program": "dft", "energy_above_hull_meV_per_atom": 10, "magnetic_order": "none"}, "notes_on_the_results": {"notes": ["Two bands meet at the valence top.", "The remaining notes are on the crystal's structure and ground state.", "The crystal lies 10 meV per atom above another structure of this formula, one from the Materials Project in space group P4/nmm."]}, "run_times": {"this_property": ["r²SCAN single point with band energies, 3 runs (8 atoms, 100 k-points): from 6 s (bands at 1 k-point) to 18 s (bands at 191 k-points) on 4 vCPUs (AMD EPYC), summing to 32 s.", "r²SCAN single point with band energies, 4 runs (8 atoms, 100 k-points): from 9 s (bands at 254 k-points) to 13 s (bands at 320 k-points) on 16 vCPUs (AMD EPYC), summing to 44 s.", "BoltzTraP2, band interpolation and Boltzmann transport (8 atoms, 3 bands, 671 irreducible k-points): 37 s on 4 vCPUs (AMD EPYC).", "Together these used 16 vCPU-minutes."]}}